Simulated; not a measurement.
{"formula": "LiSr2LaTe4", "space_group": "P2/m", "property": "Bader charges", "method": {"name": "r²SCAN+rVV10, with Bader's analysis of the density", "program": "our DFT code", "known_error": "In our tests on over 100 crystals, our DFT code's and VASP's mean charges of an element differed by 0.01 e in the median, and by about 0.3 e at most, in perchlorates, where our DFT code's match a calculation with all the electrons."}, "notes": ["A Bader charge is not an oxidation state: in a salt it's usually smaller, and in an alloy it also counts how the atoms share the space.", "Our own script averages the atoms' charges, and gives any maximum of the density on a bond between two like atoms of a non-metal or metalloid to those atoms.", "The values leave out spin–orbit coupling.", "The remaining notes are on the crystal's structure and ground state.", "The gap in r²SCAN+rVV10 is typically 20 to 30% too narrow, by our tests.", "With spin–orbit coupling a gap in r²SCAN+rVV10 is usually too narrow, so it needn't be nearer the real one than the gap without."], "values": {"mean_charges_e": {"Li": 0.92, "Sr": 1.47, "La": 1.76, "Te": -1.4}, "mean_basin_volumes_Å3": {"Li": 4.8, "Sr": 20.4, "La": 23.5, "Te": 51.8}}, "structure": {"cell": {"a": 7.91, "b": 4.638, "c": 7.97, "beta": 109.07}, "sites": [["Li", "1a", 0, 0, 0], ["Sr", "1f", 0, 0.5, 0.5], ["Sr", "1g", 0.5, 0, 0.5], ["La", "1e", 0.5, 0.5, 0], ["Te", "2m", 0.2485, 0, 0.7626], ["Te", "2n", 0.2445, 0.5, 0.2368]], "relaxed_in": "r²SCAN+rVV10", "starting_structure": "a calculated one from the Alexandria database"}, "ground_state": {"method": "r²SCAN+rVV10", "program": "our DFT code", "energy_above_hull_meV_per_atom": 47, "magnetic_order": "none"}, "run_times": {"this_property": ["Our DFT code, r²SCAN+rVV10 single point with Bader charges (8 atoms, 128 k-points): 39 s on 4 vCPUs (Intel Xeon)."]}}